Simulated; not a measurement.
{"formula": "C13H11ClO4", "space_group": "P-1", "property": "Bader charges", "method": {"name": "r²SCAN+rVV10, with Bader's analysis of the density", "program": "our DFT code", "known_error": "In our tests on over 100 crystals, our DFT code's and VASP's mean charges of an element differed by 0.01 e in the median, and by about 0.3 e at most, in perchlorates, where our DFT code's match a calculation with all the electrons."}, "notes": ["Sites are numbered by element in the order of the structure's list, and are given only where an element's atoms differ by 0.05 e or more.", "A Bader charge is not an oxidation state: in a salt it's usually smaller, and in an alloy it also counts how the atoms share the space.", "Our own script averages the atoms' charges, and gives any maximum of the density on a bond between two like atoms of a non-metal or metalloid to those atoms.", "The remaining notes are on the crystal's structure and ground state.", "In a crystal of molecules, the gap in r²SCAN+rVV10 was typically 35 to 45% narrower than by G₀W₀ in our tests."], "structure": {"cell": {"a": 3.948, "b": 10.6, "c": 13.647, "alpha": 96.12, "beta": 93.31, "gamma": 98.14}, "sites": [["C", "2i", 0.013, 0.1788, 0.1849], ["C", "2i", 0.0287, 0.7175, 0.9614], ["C", "2i", 0.0173, 0.7732, 0.2296], ["C", "2i", 0.0632, 0.1805, 0.0858], ["C", "2i", 0.0923, 0.7923, 0.4879], ["C", "2i", 0.0861, 0.8178, 0.5983], ["C", "2i", 0.1216, 0.8015, 0.1302], ["C", "2i", 0.13, 0.7231, 0.7616], ["C", "2i", 0.1684, 0.6188, 0.9122], ["C", "2i", 0.1882, 0.7165, 0.658], ["C", "2i", 0.2192, 0.6232, 0.8128], ["C", "2i", 0.3269, 0.6162, 0.6147], ["C", "2i", 0.4284, 0.5178, 0.6699], ["H", "2i", 0.004, 0.8714, 0.454], ["H", "2i", 0.0804, 0.2958, 0.5397], ["H", "2i", 0.065, 0.8611, 0.2802], ["H", "2i", 0.0875, 0.1, 0.2212], ["H", "2i", 0.1639, 0.1603, 0.3817], ["H", "2i", 0.1797, 0.106, 0.0459], ["H", "2i", 0.1694, 0.7036, 0.2567], ["H", "2i", 0.2509, 0.2694, 0.7732], ["H", "2i", 0.2391, 0.5401, 0.9493], ["H", "2i", 0.3477, 0.7821, 0.465], ["H", "2i", 0.3689, 0.6052, 0.5367], ["O", "2i", 0.0384, 0.2931, 0.9413], ["O", "2i", 0.3245, 0.8899, 0.1115], ["O", "2i", 0.365, 0.5254, 0.7681], ["O", "2i", 0.4312, 0.5714, 0.3623], ["Cl", "2i", 0.3685, 0.9691, 0.6413]], "relaxed_in": "r²SCAN+rVV10", "starting_structure": "a measured one from the Crystallography Open Database"}, "values": {"mean_charges_e": {"C": 0.32, "H": 0.08, "O": -1.2, "Cl": -0.3}, "charges_of_unlike_sites_e": {"C1": -0.01, "C2": 0.47, "C3": -0.03, "C4": 0.03, "C5": -0.01, "C6": 0.11, "C7": 1.59, "C8": 0.02, "C9": 0.05, "C10": -0.01, "C11": 0.49, "C12": -0.02, "C13": 1.52, "H1": 0.05, "H2": 0.06, "H3": 0.06, "H4": 0.09, "H5": 0.1, "H6": 0.12, "H7": 0.1, "H8": 0.07, "H9": 0.1, "H10": 0.04, "H11": 0.13, "O1": -1.17, "O2": -1.23, "O3": -1.17, "O4": -1.23}, "mean_basin_volumes_Å3": {"C": 9.0, "H": 6.0, "O": 16.7, "Cl": 27.7}}, "ground_state": {"method": "r²SCAN+rVV10", "program": "our DFT code", "energy_above_hull_meV_per_atom": 222, "magnetic_order": "none"}, "notes_on_the_results": {"notes": ["The remaining notes are on the crystal's structure and ground state.", "Its volume ends 6% smaller than in the measured structure from which it began. The calculation leaves out thermal and zero-point expansion."]}, "run_times": {"this_property": ["Our DFT code, r²SCAN+rVV10 single point with Bader charges (58 atoms, 80 k-points): 55 s on 16 vCPUs (Intel Xeon)."]}}